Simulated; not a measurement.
{"formula": "K4BeP2", "space_group": "R-3m", "property": "point defect", "of": {"defect": "interstitial Be"}, "method": {"name": "DD-RSH-CAM supercell at one k-point, with the atoms held where r²SCAN+rVV10 left them after a search in PBEsol, and corrected for its size", "program": "VASP 6.6.1, with our DFT code for the band gap and the permittivities, and pydefect 0.10.1 for the correction"}, "notes": ["Charges from +2 to 0 were calculated, in a supercell of 56 atoms whose images lie 11.1 Å apart. There, at one mean-value k-point, away from Γ, VASP relaxed eight defect structures with PBEsol, and then, with r²SCAN+rVV10, the best at each charge that the defect held. A relaxation stops, often at its first step in the second functional, once it is predicted to gain under 4 meV more in the first or 8 meV in the second, and that gain is counted. One that runs out of steps may have up to 50 meV left. The size correction (after Kumagai and Oba) uses a static permittivity of 6.4 to 10.0 by axis.", "VASP then ran DD-RSH-CAM on four of the defect's structures and on the perfect cell, with the atoms held. Those are the states that were stable in r²SCAN or might become so, and the hybrid hasn't tested any other charge. The valence-band top is the perfect cell's highest level, moved by r²SCAN's step from its k-point to the true top, and the gap of 2.7 eV is DD-RSH-CAM's by our DFT code. DD-RSH-CAM's share of exact exchange falls from 100% at short range to 25% at long range, which is the inverse of the crystal's electronic permittivity, and is half way between at 0.4 Å.", "Each charge's spin was chosen at a k-point that splits degenerate levels, and in PBEsol unless another came close there, so a higher one may be the true one. Only its likeliest places were calculated, so a lower one may have been missed. Only the nearest neighbours are listed, so longer bonds may be left out.", "The remaining notes are on the crystal's structure and ground state.", "The gap in r²SCAN+rVV10 is typically 20 to 30% too narrow, by our tests."], "caution": "Some of these results are doubtful; see the notes after them.", "structure": {"cell": {"a": 5.529, "c": 25.056}, "sites": [["K", "6c", 0, 0, 0.2085], ["K", "6c", 0, 0, 0.3761], ["Be", "3a", 0, 0, 0], ["P", "6c", 0, 0, 0.0791]], "relaxed_in": "r²SCAN+rVV10", "starting_structure": "a measured one from the Crystallography Open Database"}, "values": {"host_band_gap_eV": 2.67, "stable_charges": [2, 1, 0], "further_charges_may_be_stable": true, "transition_levels": [{"charges": "+2/+1", "above_valence_band_eV": 1.79, "below_conduction_band_eV": 0.88}, {"charges": "+1/0", "above_valence_band_eV": 2.02, "below_conduction_band_eV": 0.65}]}, "ground_state": {"method": "r²SCAN+rVV10", "program": "our DFT code", "energy_above_hull_meV_per_atom": 0, "magnetic_order": "none"}, "notes_on_the_results": {"notes": ["As the Fermi level rises through the gap, the defect's charge goes from +2 to +1, then 0. (+2/+1) lies 1.79 eV above the valence-band top and 0.88 eV below the conduction-band bottom. (+1/0) lies 2.02 eV above the valence-band top and 0.65 eV below the conduction-band bottom. No negative state was found to be stable in the gap.", "Counting from the valence-band top, the study from r²SCAN+rVV10's energies, in HSE06's gap of 1.9 eV, has (+2/+1) at 0.99 eV; (+1/0) unsettled at 1.65 eV. That puts (+2/+1) 0.90 eV below HSE06's conduction-band bottom. That study's energy at a charge of +1 isn't plain r²SCAN's, whose self-interaction tends to spread a carrier. The trapped electron's energy is taken from its orbital, as calculated in the same structure without that carrier. Not all of that study's levels are settled.", "At a charge of +2, it has 2 P at 1.99 Å, and one K atom has moved 1.4 Å away from it. At a charge of +1, with one unpaired electron and 43% of the atoms' spin on one Be, it has 2 P at 2.12 Å, and 2 K atoms have moved 0.9 Å away from it. At a charge of 0, it has 1 P at 2.11 Å.", "With self-interaction taken out, the study in r²SCAN traps an electron 0.90 eV from the conduction-band bottom, at a charge of +1. Methods can differ by half an eV or more on such a carrier, even on one structure.", "No run was made at a negative charge, since the search stops where PBEsol shows no level of the defect's own for more electrons, so such a state isn't ruled out.", "The charge +1 is stable by only 0.11 eV, which is within this method's error, so it may not be stable at all."], "on_the_method": {"known_error": "This sort of defect wasn't checked systematically, but donors' levels deeper than 0.1 eV were 0.4 eV from measured ones on average, and anion vacancies' 0.2 eV."}}, "run_times": {"this_property": ["Our DFT code, r²SCAN DFPT permittivity and Born charges with their ground state (7 atoms, 108 k-points, further k-points of its own for the field's response): 9 s on 16 vCPUs (AMD EPYC).", "Our DFT code, RPA@r²SCAN dielectric matrix at one q-point with its ground state (7 atoms, 4 k-points, 922 empty bands, 150 eV screening cutoff): 18 s on 16 vCPUs (Intel Xeon).", "Our DFT code, DD-RSH-CAM single point (7 atoms, 49 k-points): 52 s on 16 vCPUs (Intel Xeon).", "Our DFT code, DD-RSH-CAM's screened stand-in single point with band energies (7 atoms, 49 k-points, bands at 1 k-point): 47 s on 16 vCPUs (Intel Xeon).", "Our DFT code, r²SCAN single point, 2 runs (7 atoms): 3 s (49 k-points) and 6 s (196 k-points) on 4 vCPUs (AMD EPYC).", "Our DFT code, r²SCAN single point with band energies, 2 runs (7 atoms, 49 k-points): 3 s (bands at 9 k-points) and 7 s (bands at 36 k-points) on 4 vCPUs (AMD EPYC).", "Our DFT code, HSE06 single point with band energies (7 atoms, 49 k-points, bands at 1 k-point): 20 s on 16 vCPUs (Intel Xeon).", "Our DFT code, r²SCAN single point with band energies (7 atoms, 108 k-points, bands at 4 k-points): 5 s on 4 vCPUs (Intel Xeon).", "Our DFT code, r²SCAN DFPT Γ-point phonons, permittivity and Born charges with their ground state (7 atoms, 108 k-points, further k-points of its own for the field's response): 24 s on 16 vCPUs (Intel Xeon).", "pydefect, finite-size charge corrections, 16 runs: 2 to 5 s each on 4 vCPUs, summing to 41 s.", "Its runs, timed or not, include those on the perfect crystal, and the semilocal search for the defect's structures."]}}